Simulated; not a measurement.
{"formula": "Au7Ga", "space_group": "Fm-3m", "property": "electric field gradients and quadrupole couplings", "method": {"name": "r²SCAN", "program": "dft", "known_error": "These runs use's own PAW data, which differ from the ground state's."}, "notes": ["The gradients are for atoms at rest. Vzz is the tensor's principal value of largest size. A coupling is the size of eQVzz/h, for the isotope's tabulated quadrupole moment Q (Stone, IAEA, INDC(NDS)-0833, 2021). A site's number counts its element's sites in the structure's order.", "Spin–orbit coupling is left out, which can move the gradients at and beside Au. In our tests it moved some heavy elements' by next to nothing, and Bi's in Bi₂Se₃ by over half."], "values": {"sites": {"Au1": {"Vzz_1e21_V_per_m2": 0.0}, "Au2": {"Vzz_1e21_V_per_m2": 9.67, "asymmetry": 0.15, "Vzz_axis": "along ⟨110⟩ (towards a neighbouring Ga)", "isotope": "197Au", "quadrupole_coupling_size_MHz": 128, "highest_NQR_line_MHz": 64.2}, "Ga": {"Vzz_1e21_V_per_m2": 0.0}}}, "structure": {"cell": {"a": 8.22}, "sites": [["Au", "4a", 0, 0, 0], ["Au", "24d", 0, 0.25, 0.25], ["Ga", "4b", 0.5, 0.5, 0.5]], "relaxed_in": "r²SCAN", "starting_structure": "a calculated one from the Alexandria database"}, "ground_state": {"method": "r²SCAN", "program": "dft", "energy_above_hull_meV_per_atom": 40, "magnetic_order": "none"}, "notes_on_the_results": {"notes": ["By Löwdin's projections in the DFT code, Au2's d orbitals hold 9.74 electrons, and dxy + dx²−y² − (dxz + dyz)/2 − dz² is +0.04, with z along the axis of Vzz. These counts move charge from anions to cations, so they compare only between sites with like neighbours, and to about 0.03 electron. A positive imbalance makes Vzz more positive, but uneven p orbitals, which aren't counted, often outweigh it.", "The gradient at Au2 is less sure than the known error says. Those of linear gold(I) were 11 to 38% too small, and those of square-planar gold(III) up to 1.9 mm/s off, most of all where the measured one is near zero."]}, "run_times": {"this_property": ["r²SCAN single point with electric field gradients (8 atoms, 14×14×14 k-mesh): 1.9 min on 4 vCPUs (Intel Xeon).", "r²SCAN single point with electric field gradients on a coarser k-mesh as a check (8 atoms, 11×11×11 k-mesh): 24 s on 4 vCPUs (Intel Xeon).", "r²SCAN single point (8 atoms, 9×9×9 k-mesh): 13 s on 4 vCPUs (AMD EPYC).", "Together these used 9.9 vCPU-minutes."]}}